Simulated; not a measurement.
{"formula": "BaSr4Te5", "space_group": "I4/mmm", "property": "infrared spectrum", "method": {"name": "r²SCAN+rVV10, from the harmonic vibrations at Γ and the Born charges, with the response to a field in r²SCAN", "program": "dft", "known_error": "In our tests of r²SCAN on 200 measured infrared and Raman lines of 41 crystals, half of the frequencies were within 1.6% and nine in ten within 7%, soft ones worst, but no intensity was compared with a measurement."}, "notes": ["By symmetry, the optical modes are 4A1g + 4Eg, seen in Raman spectra alone; and 5A2u + 5Eu, seen in infrared spectra alone.", "Only a few kinds of bond are examined in naming a mode's motion, so it may also stretch others.", "The lines are at their harmonic, transverse frequencies. Stability away from Γ wasn't calculated. Intensities are areas, averaged over directions and for a mole of the formula as it's written. A relative one has the largest as 100, and is null where symmetry forbids the line. Brackets give the direction of the field that is absorbed. Only the main shares of the kinetic energy are given.", "The values leave out spin–orbit coupling.", "The remaining notes are on the crystal's structure and ground state.", "The gap in r²SCAN+rVV10 is typically 20 to 30% too narrow, by our tests.", "With spin–orbit coupling a gap in r²SCAN+rVV10 is usually too narrow, so it needn't be nearer the real one than the gap without."], "values": {"infrared_active_lines": 10, "strongest_line_cm-1": 112, "its_intensity_km_per_mol": 866, "total_intensity_km_per_mol": 1545, "highest_polar_longitudinal_frequency_cm-1": 166, "lines": [{"frequency_cm-1": 30, "symmetry": "Eu (⊥ c)", "relative_intensity": 0, "raman_active": false, "kinetic_energy": "Te 53%, Ba 27%, Sr 20%"}, {"frequency_cm-1": 31, "symmetry": "Eg", "relative_intensity": null, "raman_active": true, "kinetic_energy": "Te 61%, Sr 39%"}, {"frequency_cm-1": 45, "symmetry": "Eu (⊥ c)", "relative_intensity": 0, "raman_active": false, "kinetic_energy": "Te 58%, Sr 29%"}, {"frequency_cm-1": 48, "symmetry": "Eg", "relative_intensity": null, "raman_active": true, "kinetic_energy": "Te 60%, Sr 40%"}, {"frequency_cm-1": 73, "symmetry": "A2u (∥ c)", "relative_intensity": 0, "raman_active": false, "kinetic_energy": "Te 66%, Sr 18%, Ba 16%"}, {"frequency_cm-1": 77, "symmetry": "A1g", "relative_intensity": null, "raman_active": true, "kinetic_energy": "Te 60%, Sr 40%"}, {"frequency_cm-1": 80, "symmetry": "A2u (∥ c)", "relative_intensity": 2, "raman_active": false, "kinetic_energy": "Te 60%, Ba 32%"}, {"frequency_cm-1": 88, "symmetry": "A1g", "relative_intensity": null, "raman_active": true, "kinetic_energy": "Te 66%, Sr 34%"}, {"frequency_cm-1": 112, "symmetry": "Eu (⊥ c)", "relative_intensity": 100, "raman_active": false, "kinetic_energy": "Sr 60%, Te 40%", "motion": "stretches Sr–Te"}, {"frequency_cm-1": 112, "symmetry": "A2u (∥ c)", "relative_intensity": 35, "raman_active": false, "kinetic_energy": "Sr 74%, Te 26%", "motion": "stretches Sr–Te"}, {"frequency_cm-1": 113, "symmetry": "Eg", "relative_intensity": null, "raman_active": true, "kinetic_energy": "Sr 61%, Te 39%", "motion": "stretches Sr–Te"}, {"frequency_cm-1": 114, "symmetry": "Eu (⊥ c)", "relative_intensity": 2, "raman_active": false, "kinetic_energy": "Sr 60%, Te 40%", "motion": "stretches Sr–Te"}, {"frequency_cm-1": 115, "symmetry": "Eg", "relative_intensity": null, "raman_active": true, "kinetic_energy": "Sr 60%, Te 40%", "motion": "stretches Sr–Te"}, {"frequency_cm-1": 117, "symmetry": "A2u (∥ c)", "relative_intensity": 11, "raman_active": false, "kinetic_energy": "Te 57%, Ba 33%", "motion": "stretches Ba–Te"}, {"frequency_cm-1": 126, "symmetry": "A1g", "relative_intensity": null, "raman_active": true, "kinetic_energy": "Sr 64%, Te 36%", "motion": "stretches Sr–Te"}, {"frequency_cm-1": 128, "symmetry": "Eu (⊥ c)", "relative_intensity": 17, "raman_active": false, "kinetic_energy": "Te 52%, Ba 47%", "motion": "stretches Ba–Te"}, {"frequency_cm-1": 140, "symmetry": "A2u (∥ c)", "relative_intensity": 11, "raman_active": false, "kinetic_energy": "Sr 60%, Te 35%", "motion": "stretches Sr–Te"}, {"frequency_cm-1": 144, "symmetry": "A1g", "relative_intensity": null, "raman_active": true, "kinetic_energy": "Sr 62%, Te 38%", "motion": "stretches Sr–Te"}]}, "structure": {"cell": {"a": 4.773, "c": 33.679}, "sites": [["Ba", "2a", 0, 0, 0], ["Sr", "4e", 0, 0, 0.201], ["Sr", "4e", 0, 0, 0.3986], ["Te", "2b", 0, 0, 0.5], ["Te", "4e", 0, 0, 0.1026], ["Te", "4e", 0, 0, 0.2997]], "relaxed_in": "r²SCAN+rVV10", "starting_structure": "a calculated one from the Alexandria database"}, "ground_state": {"method": "r²SCAN+rVV10", "program": "dft", "energy_above_hull_meV_per_atom": 13, "magnetic_order": "none"}, "notes_on_the_results": {"notes": ["The Born charges, as means over directions and each element's atoms, are 2.51 for Ba, 2.37 for Sr and −2.40 for Te."]}, "run_times": {"this_property": ["r²SCAN+rVV10 finite-difference Γ-point phonons with their ground state (10 atoms, 49 k-points): 38 s on 16 vCPUs (AMD EPYC).", "r²SCAN DFPT permittivity and Born charges with their ground state (10 atoms, 49 k-points, further k-points of its own for the field's response): 32 s on 16 vCPUs (AMD EPYC).", "Together these used 19 vCPU-minutes."]}}